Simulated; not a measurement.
{"formula": "Ra2LuRuO6", "space_group": "Fm-3m", "property": "relaxed structure and formation energy", "method": {"name": "r²SCAN", "program": "dft", "known_error": "On oxides and halides in our tests, it missed measured formation enthalpies by 0.07 eV per atom and volumes by 1% on average."}, "notes": ["A learned potential took the relaxation's first steps, and DFT finished it. No distortion of lower symmetry was looked for, except any that an order of spins or orbitals brings, so the crystal may be unstable against one.", "The values with spin–orbit coupling rest on a further run, with no atom moved and the spins started along c. All the others leave it out.", "The hull is built from a list of measured and predicted phases of these elements, in the same method. Most of those were relaxed by a learned potential and then loosely by DFT, which in a few left the potential's cell as it was.", "In our tests the cohesive energies of 22 transition metals missed by 0.4 eV per atom on average, and a compound carries its elements' errors in proportion.", "The formation energy is relative to bcc Ra, hcp Lu (ferromagnetic in r²SCAN, unlike the real metal; the moments lower that metal by about 25 meV per Lu atom), hcp Ru and O₂ molecules.", "Our list of phases has no other structure of this formula, so none was compared.", "Nearly all the compounds of Ra from which the hull is built are copies of like elements' compounds, so a missing competing phase is likelier than usual.", "Radium has no stable isotope, so this crystal is radioactive.", "Its gap is called direct or indirect in the zone of the magnetic cell, which is twice as large as the crystal's primitive cell and folds its bands.", "The magnetic orders were compared without spin–orbit coupling, which is strong on Ru, and can change which is lowest.", "r²SCAN can choose the wrong magnetic order, or give one to a crystal that really has none."], "caution": "Some of these results are doubtful; see the notes after them.", "values": {"formation_energy_eV_per_atom": -2.679, "energy_above_hull_meV_per_atom": 0, "cohesive_energy_eV_per_atom": 5.74, "band_gap_eV": 0.95, "gap_is_direct": false, "least_direct_gap_eV": 1.03, "density_g_per_cm3": 9.33, "volume_Å3_per_atom": 14.67, "magnetic_order": "antiferromagnetic", "kind_of_order_is_decided_in_this_method": true, "net_moment_μB_per_formula_unit": 0.0, "formation_energy_with_spin_orbit_eV_per_atom": -2.677, "band_gap_with_spin_orbit_eV": 0.95, "dimensions_of_bonding": 3, "is_polar": false, "nearest_neighbours_Å": {"Ru–O": 1.98, "Lu–O": 2.21, "Ra–O": 2.96}, "neighbours": {"Ra": "12 O at 2.96 Å [RaO₁₂ cuboctahedron]", "Lu": "6 O at 2.21 Å [LuO₆ octahedron]", "Ru": "6 O at 1.98 Å [RuO₆ octahedron]", "O": "1 Ru at 1.98 Å, 1 Lu at 2.21 Å and 4 Ra at 2.96 Å"}, "shortest_distances_of_other_pairs_Å": {"Ra–Lu": 3.63, "Ra–Ru": 3.63}, "lowest_mixture_of_other_formulas": [{"formula": "Ra3LuRu2O9", "space_group": "P6_3/mmc", "share_of_atoms": 0.5, "formation_energy_eV_per_atom": -2.461, "structure_is_by_analogy": true}, {"formula": "Ra5Ru2O9(O2)", "space_group": "C2/c", "share_of_atoms": 0.3, "formation_energy_eV_per_atom": -2.17, "structure_is_by_analogy": true}, {"formula": "Lu2O3", "space_group": "Ia-3", "share_of_atoms": 0.111, "formation_energy_eV_per_atom": -3.86, "structure_is_from": "the Materials Project"}, {"formula": "Ra3Lu4O9", "space_group": "R-3", "share_of_atoms": 0.089, "formation_energy_eV_per_atom": -3.423, "structure_is_by_analogy": true}], "energy_above_that_mixture_meV_per_atom": -64}, "structure": {"cell": {"a": 8.373}, "sites": [["Ra", "8c", 0.25, 0.25, 0.25], ["Lu", "4a", 0, 0, 0], ["Ru", "4b", 0.5, 0.5, 0.5], ["O", "24e", 0.2639, 0, 0]], "relaxed_in": "r²SCAN", "before_relaxation": {"source": "a guess, made by putting other elements into another crystal's structure, with its cell estimated from like compounds, by learned potentials and a fit to DFT's volumes", "space_group": "Fm-3m", "cell": {"a": 8.363}, "sites": [["Ra", "8c", 0.25, 0.25, 0.25], ["Lu", "4a", 0, 0, 0], ["Ru", "4b", 0.5, 0.5, 0.5], ["O", "24e", 0.2619, 0, 0]]}}, "notes_on_the_results": {"notes": ["Through its 12 O, Ra shares faces with 6 Ra, 4 Lu and 4 Ru, and corners with 12 Ra. Through its 6 O, Lu shares faces with 8 Ra, and corners with 6 Ru. Through its 6 O, Ru shares faces with 8 Ra, and corners with 6 Lu.", "The relaxed crystal is itself among the listed phases, one built by analogy with a form of Ba₂LuRuO₆.", "Without a U, the gap in r²SCAN of a compound with moments on an open d shell can be several times too narrow."]}, "run_times": {"relaxation_and_ground_state": ["The learned potential PET-MAD, first guess at the structure, which DFT may not use (10 atoms): 12 s on 4 vCPUs (AMD EPYC).", "r²SCAN single point, 10 runs: from 6 s (10 atoms, 5×5×5 k-mesh, light settings) to 47 s (20 atoms, 54 k-points, spin-polarised, light settings) on 4 vCPUs (Intel Xeon), summing to 4.6 min.", "r²SCAN single point (20 atoms, 150 k-points, spin-polarised): 30 s on 16 vCPUs (Intel Xeon).", "r²SCAN relaxation (10 atoms, 5×5×5 k-mesh, spin-polarised, 5 steps): 70 s on 4 vCPUs (Intel Xeon).", "r²SCAN single point with band energies, 2 runs (20 atoms, 150 k-points, spin-polarised): 24 s (bands at 12 k-points) and 46 s (bands at 68 k-points) on 16 vCPUs (Intel Xeon).", "r²SCAN single point with band energies (20 atoms, 36 k-points, bands at 10 k-points, spin-polarised): 38 s on 4 vCPUs (Intel Xeon).", "r²SCAN+SOC single point with band energies (20 atoms, 36 k-points, bands at 10 k-points): 2.3 min on 16 vCPUs (Intel Xeon).", "Together these used 90 vCPU-minutes."]}}